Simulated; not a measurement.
{"formula": "Sr2InNbO6", "space_group": "P2_1/c", "property": "point defect", "of": {"defect": "Sr on In's site"}, "method": {"name": "r²SCAN supercell at one k-point, searched from several starting structures in PBEsol, corrected for its size, and set against HSE06's band edges", "program": "VASP 6.6.1, with our DFT code for the band edges and the permittivity, and pydefect 0.10.1 for the correction", "known_error": "This sort of defect wasn't checked systematically, but donors' levels deeper than 0.1 eV were 0.4 eV from measured ones on average, and anion vacancies' 0.6 eV, and localised holes were up to 0.8 eV too deep; formation energies were 0.5 eV off for Schottky and Frenkel pairs, nearly all in halides, and a like calculation of neutral oxygen vacancies was 0.8 eV off."}, "notes": ["Charges from +3 to −1 were calculated, in a supercell of 80 atoms whose images lie 11.5 Å apart. There, at one mean-value k-point, away from Γ, VASP relaxed 16 defect structures with PBEsol, and then, with r²SCAN, the best at each charge that the defect held. A relaxation stops, often at its first step in the second functional, once it is predicted to gain under 4 meV more in the first or 8 meV in the second, and that gain is counted. One that runs out of steps may have up to 50 meV left. The size correction (after Kumagai and Oba) uses a static permittivity of 23 to 26 by axis.", "This Sr has no valence electron left to give once the defect's charge is −1, so at +1 the further holes are on the host's atoms. Only the nearest neighbours are listed, so longer bonds may be left out. In such a compound of Nb, HSE06's gap may be too wide as well as too narrow, and the levels' depths err with it. The edges' error also passes into the formation energies of charged states, and of those with a shallow or localised carrier.", "The remaining notes are on the crystal's structure and ground state.", "In a wide-gap oxide of Ti, V, Nb, Ta, Mo or W, the gap in r²SCAN is typically 0 to 15% below the measured edge of absorption, by our tests."], "caution": "Some of these results are doubtful; see the notes after them.", "structure": {"cell": {"a": 5.734, "b": 5.769, "c": 9.947, "beta": 125.29}, "sites": [["Sr", "4e", 0.2435, 0.0303, 0.7496], ["In", "2a", 0, 0, 0], ["Nb", "2d", 0.5, 0, 0.5], ["O", "4e", 0.1909, 0.206, 0.4646], ["O", "4e", 0.2579, 0.7257, 0.4623], ["O", "4e", 0.33, 0.0162, 0.2605]], "relaxed_in": "r²SCAN", "starting_structure": "a measured one from the Crystallography Open Database"}, "values": {"host_band_gap_eV": 5.28, "stable_charges": [1, 0, -1], "further_charges_may_be_stable": true, "transition_levels": [{"charges": "+1/0", "above_valence_band_eV": null, "below_conduction_band_eV": null}, {"charges": "0/-1", "above_valence_band_eV": 1.06, "below_conduction_band_eV": 4.21, "kind": "hole localised at the defect"}], "formation_energy_with_fermi_level_at_valence_band_top_eV": {"+1": 1.73, "0": 2.03, "-1": 3.09}, "formation_energy_with_fermi_level_in_mid_gap_eV": 0.45, "growth_for_these_energies": {"favours_the_defect": "most", "chemical_potentials_from_elements_at_0_K_eV": {"Sr": -4.85, "In": -3.41}, "in_equilibrium_with": ["O₂ gas at 1000 K and 1 bar", "solid Sr₆Nb₂O₁₁ from Alexandria"]}, "opposite_growth": {"chemical_potentials_from_elements_at_0_K_eV": {"Sr": -3.69, "In": -0.03}, "in_equilibrium_with": ["solid InO from Alexandria", "solid In₂O₃ from the Materials Project", "solid Sr₂Nb₂O₇ from the Materials Project"], "adds_to_formation_energy_eV": 2.22}, "unpaired_electrons": {"+1": 0, "0": 1, "-1": 0}, "capture_of_a_carrier": {"charge_before": 0, "captures": "electron", "zero_phonon_line_eV": 4.21, "relaxation_energy_eV": 1.49, "mean_phonon_energy_meV": 54, "huang_rhys_factor": 27.5, "classical_barrier_to_nonradiative_capture_eV": 1.25, "emission_peak_if_radiative_eV": 2.72, "emission_width_at_300_K_eV": 0.76}}, "ground_state": {"method": "r²SCAN", "program": "our DFT code", "energy_above_hull_meV_per_atom": 0, "magnetic_order": "none"}, "notes_on_the_results": {"notes": ["Aligned by the mean electrostatic potential, HSE06's valence-band top lies 0.75 eV below r²SCAN's, and its conduction-band bottom 0.35 eV above r²SCAN's, whose gap is 4.18 eV with the supercell's settings. Unless it is said below, a deep level stays put while those edges move, so its depth changes by that edge's shift.", "The level (+1/0) isn't settled, since if the localised hole comes out too deep, it comes out too near the valence band. The crossing (+1/−1) doesn't depend on that, and lies 0.68 eV above the valence-band top. At the level (0/−1) the hole is localised on a pair of O that were 2.73 Å apart. Its energy is taken from the orbital that it empties, in the distorted cell with that orbital filled, since r²SCAN would spread it out, and moves with the valence-band top from r²SCAN to HSE06.", "At a charge of −1, it has 6 O at 2.34 Å, where In had 6 O at 2.16 Å. At a charge of +1, it has 6 O at 2.25 to 2.38 Å, where In had 6 O at 2.16 Å, and one O atom has moved 1.4 Å off its site, and two O have formed a bond of 1.49 Å. At a charge of 0 the defect has the localised hole. It is shared by two O, which close from 2.73 to 2.29 Å and hold 51% and 37% of its orbital.", "At a charge of 0 the defect can capture an electron from the conduction-band bottom, which frees 4.21 eV. The atoms then move, by 4.3 amu^½ Å in mass-weighted distance, and give 1.49 eV to phonons, so the emission peaks at 2.72 eV. Of that relaxation, 0.34 eV is the correction for the cell's size, mostly for the ions' polarisation beyond it. The motion and its forces are only those within the cell. By the forces that set off that motion, the phonons' mean energy is 54 meV, and so the Huang–Rhys factor is 27. That makes the band 0.67 eV wide at half its height in the cold, and 0.76 eV at 300 K. The two states' parabolas cross 1.2 eV up, which is the classical barrier to capture without light. Any error in HSE06's gap passes into these energies. Stiff modes rule the phonons' mean energy, so the Huang–Rhys factor is a lower bound. The electron is taken from its band's edge, though by this method it first traps itself in this crystal, by 0.60 eV, which would lower the zero-phonon line by as much. In our tests in GaN, this method's emission peaks were 0.15 to 0.9 eV too low.", "These further numbers aren't settled. A state at a charge of +2 isn't counted, since this method can't put a further, loosely held hole on the same footing as the trapped first one. If it is counted, then by r²SCAN's own states, at +3, +2, +1 and −1, without the trapped one, (+2/−1) lies 0.82 eV above the valence-band top.", "By this method a hole also traps itself in the perfect crystal, by 0.59 eV, so no more than the rest of its depth binds it to the defect.", "These numbers aren't settled, and are only for information. Counted from the valence-band top, the runs put the level (+1/0) at 0.30 eV.", "O₂ is taken as no richer than at 1000 K and 1 bar, and all else is at 0 K. With the Fermi level less than 2.18 eV below the conduction-band bottom its energy is below zero, so it would form until it had pushed the Fermi level back.", "The remaining notes are on the crystal's structure and ground state.", "Learned potentials relaxed some other structures of this formula and put them higher, and DFT didn't calculate them, so one may still be lower."]}, "run_times": {"this_property": ["Our DFT code, r²SCAN single point (20 atoms, 36 k-points): 15 s on 4 vCPUs (AMD EPYC).", "Our DFT code, HSE06 single point with band energies (20 atoms, 24 k-points, bands at 5 k-points): 77 s on 16 vCPUs (AMD EPYC).", "Our DFT code, r²SCAN single point with band energies (20 atoms, 64 k-points, bands at 4 k-points): 15 s on 4 vCPUs (AMD EPYC).", "Our DFT code, r²SCAN DFPT Γ-point phonons, permittivity and Born charges with their ground state (20 atoms, 36 k-points, further k-points of its own for the field's response): 1.8 min on 16 vCPUs (Intel Xeon).", "pydefect, finite-size charge corrections, 20 runs: 2 to 4 s each on 4 vCPUs, summing to 57 s.", "Its runs, timed or not, include those on the perfect crystal, and any on an element, but not those behind its hull of competing phases."]}}